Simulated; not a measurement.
{"formula": "Sc3Rh2PdGa3", "space_group": "P-62m", "property": "relaxed structure and formation energy", "method": {"name": "r²SCAN", "program": "dft", "known_error": "On alloys and other crystals with few anions or none in our tests, it missed measured formation enthalpies by 0.05 eV per atom and volumes by 1.5% on average. Its competing phases and elements may have used any of our builds. Put on one zero, their energies agreed within 0.13 meV per atom in nine of ten, but about one magnetic run in fifty ended in another state."}, "notes": ["A learned potential took the relaxation's first steps, and DFT finished it. No distortion of lower symmetry was looked for, except any that an order of spins or orbitals brings, so the crystal may be unstable against one.", "The hull is built from a list of measured and predicted phases of these elements, in the same method. Most of those were relaxed by a learned potential and then loosely by DFT, which in a few left the potential's cell as it was.", "In our tests the cohesive energies of 22 transition metals missed by 0.4 eV per atom on average, and a compound carries its elements' errors in proportion.", "The states at the Fermi level are averaged over about 0.1 eV.", "The formation energy is relative to hcp Sc (ferromagnetic in r²SCAN, unlike the real metal; the moments lower that metal by about 40 meV per Sc atom), fcc Rh, fcc Pd (ferromagnetic in r²SCAN, unlike the real metal; the moments lower that metal by about 10 meV per Pd atom) and α-Ga.", "Our list of phases has no other structure of this formula, so none was compared."], "structure": {"cell": {"a": 7.143, "c": 3.435}, "sites": [["Sc", "3f", 0.4028, 0, 0], ["Rh", "2d", "1/3", "2/3", 0.5], ["Pd", "1a", 0, 0, 0], ["Ga", "3g", 0.7288, 0, 0.5]], "relaxed_in": "r²SCAN", "before_relaxation": {"source": "a calculated one from the Open Quantum Materials Database", "space_group": "P-62m", "cell": {"a": 7.221, "c": 3.425}, "sites": [["Sc", "3f", 0.402, 0, 0], ["Rh", "2d", "1/3", "2/3", 0.5], ["Pd", "1a", 0, 0, 0], ["Ga", "3g", 0.7268, 0, 0.5]]}}, "values": {"formation_energy_eV_per_atom": -0.899, "energy_above_hull_meV_per_atom": 33, "cohesive_energy_eV_per_atom": 4.85, "band_gap_eV": 0.0, "states_at_fermi_level_per_eV_per_atom": 0.6, "unenhanced_sommerfeld_coefficient_mJ_per_K2_per_mol_of_atoms": 1.41, "density_g_per_cm3": 7.18, "volume_Å3_per_atom": 16.86, "magnetic_order": "none", "dimensions_of_bonding": 3, "is_polar": false, "nearest_neighbours_Å": {"Pd–Ga": 2.59, "Rh–Ga": 2.63, "Sc–Rh": 2.77}, "neighbours": {"Sc": "4 Rh at 2.77 Å, 1 Pd at 2.88 Å, 6 Ga (2 at 2.89 and 4 at 3.07 Å) and 2 Sc at 3.43 Å", "Rh": "3 Ga at 2.63 Å and 6 Sc at 2.77 Å", "Pd": "6 Ga at 2.59 Å and 3 Sc at 2.88 Å", "Ga": "2 Pd at 2.59 Å, 2 Rh at 2.63 Å and 6 Sc (2 at 2.89 and 4 at 3.07 Å)"}, "shortest_distances_of_other_pairs_Å": {"Ga–Ga": 3.36, "Rh–Rh": 3.43, "Pd–Pd": 3.43}, "lowest_mixture_of_other_formulas": [{"formula": "Sc6Rh5Ga7", "space_group": "P6_3/mcm", "share_of_atoms": 0.5, "formation_energy_eV_per_atom": -0.919, "structure_is_by_analogy": true}, {"formula": "ScPdGa", "space_group": "Pnma", "share_of_atoms": 0.333, "formation_energy_eV_per_atom": -0.892, "structure_is_from": "the Materials Project"}, {"formula": "ScRh2Ga", "space_group": "Fm-3m", "share_of_atoms": 0.111, "formation_energy_eV_per_atom": -1.038, "structure_is_from": "the Materials Project"}, {"formula": "ScRh", "space_group": "Pm-3m", "share_of_atoms": 0.056, "formation_energy_eV_per_atom": -1.075, "structure_is_from": "the Materials Project"}], "energy_above_that_mixture_meV_per_atom": 33}, "notes_on_the_results": {"notes": ["No lower state came from starting with parallel or opposed spins."]}, "run_times": {"relaxation_and_ground_state": ["The learned potential PET-MAD, first guess at the structure, which DFT may not use (9 atoms): 17 s on 4 vCPUs (AMD EPYC).", "r²SCAN single point, 9 runs: from 11 s (9 atoms, 250 k-points, light settings) to 29 s (18 atoms, 5×5×5 k-mesh, spin-polarised, light settings) on 4 vCPUs (AMD EPYC), summing to 2.9 min.", "r²SCAN single point, 3 runs (18 atoms, 180 k-points, spin-polarised, light settings): 24 to 28 s each on 16 vCPUs (AMD EPYC), summing to 77 s.", "r²SCAN relaxation (9 atoms, 300 k-points, 9 steps): 37 s on 4 vCPUs (AMD EPYC).", "r²SCAN relaxation (9 atoms, 686 k-points, 6 steps): 17 s on 16 vCPUs (AMD EPYC).", "r²SCAN single point with band energies (9 atoms, 432 k-points, bands at 140 k-points): 11 s on 16 vCPUs (AMD EPYC).", "Together these used 43 vCPU-minutes."]}}